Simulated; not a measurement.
{"property": "migration barrier of a dopant or an impurity", "host": "Sc2O3", "host_structure": "bixbyite", "guest": "Cl", "defect": "interstitial Cl", "charge": 1, "unpaired_electrons": 0, "choice_of_charge": "A rough first look in r²SCAN tried the charges +1 and −1. This one was taken as the lowest of those over part of the gap. It needn't be the stable one at a given Fermi level.", "definition": "The highest point of the lowest path that was found on which the guest can travel without end in at least one direction, counted from the defect's lowest form (a form is a relaxed local minimum), at a fixed charge and spin. As for diffusion in equilibrium, the path needn't pass through that form, though a guest that starts there has to get out of it first. The guest may take a host atom's site while that atom stays beside it (within 3.3 Å for the lowest form, unless the path has a lower one, and about 4.7 Å on the way, or 0.3 Å more in the larger cell). It leaves out the energy to form the defect, and any trapping at others.", "method": "Plane-wave PAW DFT in our DFT code, on the host's r²SCAN lattice, with the supercell fixed and all atoms free. Forms were relaxed from many starts and joined by climbing-image elastic bands, in r²SCAN at 420 eV, in 80 sites with one mean-value k-point. The search then went on from its low forms and hops in 320 sites with the Γ point. In all it took 208 relaxations and 186 bands in r²SCAN. r²SCAN's barrier is from single points on the deciding structures, at 520 eV with one mean-value k-point. HSE06's adds to each of those the change from r²SCAN to HSE06 in the 80-site cell, where both relaxed the forms and the bands. HSE06 had no search of its own. The barrier has no spin polarisation. Single points at 420 eV, with the searches' k-points, then tested the lowest form and the highest saddle against r²SCAN's triplet and, if that lay under 2.5 eV above, against a start with opposite spins. Warnings about magnetism can come from those. A charged cell has a uniform background, and no correction, which would nearly cancel in a barrier. There is no zero-point, thermal, spin–orbit or added dispersion term.", "known_errors": "Against measured barriers of interstitials, r²SCAN missed 13 in covalent semiconductors, mostly silicon, by 0.11 eV on average (at worst 0.75 too low); 5 of H, Li and He in TiO₂, SnO₂ and In₂O₃ by 0.42 eV on average (at worst 1.15 too low); and 10 loosely measured ones, most in nitrides, by 0.43 eV on average (at worst 1.15 too low). HSE06 did about as well. None was of a halogen or in HfO₂, ZrO₂ or Al₂O₃, and a measured barrier can include trapping or be along a harder direction. The search can miss a lower form or path. A second one, with other random starts and twice the effort, moved 3 of 97 barriers by over 0.1 eV. VASP, on the same structures, came within 0.02 eV of 18 r²SCAN barriers of closed-shell defects in hosts with a gap, on average, and 0.11 at worst.", "migration_barrier_eV": {"r2SCAN": 1.79, "HSE06": 2.03}, "r2SCAN_barrier_is_for_travel": "in all three dimensions", "directions": {"about": "These are r²SCAN's as relaxed, and those by extent count from form A. Directions and planes are in the conventional cell, and stand for their equivalents, which together may span more dimensions than one path does. All but the lowest had a lighter search, and so are upper bounds.", "r2SCAN_barriers_by_extent_of_travel_eV": {"in all three dimensions": 1.79}, "if_it_never_rests_on_a_host_site": {"r2SCAN_barrier_eV": 1.16, "from_a_form_whose_r2SCAN_energy_is_eV": 0.78, "which_is": "Cl between the sites. Nearest to the guest are 1 O at 1.68 Å."}}, "path": {"about": "Structures and energies here are r²SCAN's as relaxed, before the final single points, and energies count from form A. A letter stands for all of a form's copies by symmetry, and a hop may be taken either way. Up to five of the lowest forms are listed, with those on the path. Other atoms than those named may lie well off their sites.", "forms": {"A": {"r2SCAN_energy_eV": 0.0, "is": "Cl on a site of O, with a displaced O atom 2.8 Å from it. Nearest to the guest are 4 Sc at 2.38 to 2.57 Å and 5 O at 2.73 to 2.94 Å."}, "B": {"r2SCAN_energy_eV": 0.09, "is": "Cl on a site of O, with a displaced O atom 3.8 Å from it. Nearest to the guest are 4 Sc at 2.38 to 2.55 Å and 5 O at 2.68 to 2.96 Å."}, "C": {"r2SCAN_energy_eV": 0.09, "is": "Cl on a site of O, with a displaced O atom 2.7 Å from it. Nearest to the guest are 4 Sc at 2.40 to 2.54 Å and 6 O at 2.66 to 2.94 Å."}, "D": {"r2SCAN_energy_eV": 0.14, "is": "Cl on a site of O, with a displaced O atom 2.9 Å from it. Nearest to the guest are 4 Sc at 2.36 to 2.57 Å and 5 O at 2.67 to 2.91 Å."}, "E": {"r2SCAN_energy_eV": 0.24, "is": "Cl on a site of O, with a displaced O atom 3.2 Å from it. Nearest to the guest are 4 Sc at 2.39 to 2.52 Å and 4 O at 2.76 to 2.86 Å."}, "F": {"r2SCAN_energy_eV": 0.27, "is": "Cl on a site of O, with a displaced O atom 3.9 Å from it. Nearest to the guest are 4 Sc at 2.36 to 2.55 Å and 4 O at 2.67 to 2.91 Å."}, "G": {"r2SCAN_energy_eV": 0.3, "is": "Cl on a site of O, with a displaced O atom 3.9 Å from it. Nearest to the guest are 4 Sc at 2.37 to 2.55 Å and 6 O at 2.69 to 2.95 Å."}, "H": {"r2SCAN_energy_eV": 0.46, "is": "Cl 0.3 Å from a site of O, with a displaced O atom 2.5 Å from it. Nearest to the guest are 4 Sc at 2.37 to 2.54 Å and 5 O at 2.55 to 2.93 Å."}, "I": {"r2SCAN_energy_eV": 0.78, "is": "Cl between the sites. Nearest to the guest are 1 O at 1.68 Å."}, "J": {"r2SCAN_energy_eV": 0.82, "is": "Cl between the sites. Nearest to the guest are 1 O at 1.73 Å."}}, "hops": [{"hop": 1, "between": ["C", "H"], "largest_moves": "O by 2.0 Å", "r2SCAN_energies_along_it_eV": [0.09, 0.21, 0.73, 1.64, 1.27, 0.73, 0.46]}, {"hop": 2, "between": ["F", "H"], "largest_moves": "O by 1.8 Å", "r2SCAN_energies_along_it_eV": [0.27, 0.35, 0.56, 1.79, 0.7, 0.46]}, {"hop": 3, "between": ["J", "F"], "largest_moves": "O by 2.2 Å and Cl by 1.0 Å", "r2SCAN_energies_along_it_eV": [0.82, 1.0, 1.79, 0.82, 0.42, 0.34, 0.27], "is_the_highest": true}, {"hop": 4, "between": ["J", "J"], "largest_moves": "Cl by 1.7 Å", "r2SCAN_energies_along_it_eV": [0.82, 1.19, 1.01, 0.93, 0.9, 0.86, 0.82]}, {"hop": 5, "between": ["C", "G"], "largest_moves": "O by 2.1 Å", "r2SCAN_energies_along_it_eV": [0.09, 0.25, 0.46, 1.42, 0.6, 0.42, 0.3]}, {"hop": 6, "between": ["B", "G"], "largest_moves": "O by 2.5 Å", "r2SCAN_energies_along_it_eV": [0.09, 0.19, 0.61, 0.96, 1.59, 1.08, 0.72, 0.5, 0.3]}, {"hop": 7, "between": ["I", "B"], "largest_moves": "O by 2.5 Å and Cl by 1.1 Å", "r2SCAN_energies_along_it_eV": [0.78, 1.48, 0.98, 0.76, 0.5, 0.3, 0.09]}, {"hop": 8, "between": ["I", "I"], "largest_moves": "Cl by 1.4 Å", "r2SCAN_energies_along_it_eV": [0.78, 1.24, 1.47, 1.09, 0.78]}], "a_sequence_of_hops_that_repeats": [1, 2, 3, 4, 3, 2, 1, 5, 6, 7, 8, 7, 6, 5], "at_the_highest_saddle": "Nearest to the guest are 1 O at 2.00 Å and 2 Sc at 2.34 to 2.39 Å.", "r2SCAN_top_of_the_lowest_path_found_that_passes_through_A_as_relaxed_eV": 1.92, "in_HSE06": "Its value is from another path than this one, which comes close in r²SCAN."}, "r2SCAN_as_relaxed_by_sites_in_the_supercell_eV": {"80": 1.78, "320": 1.79, "80, for the larger cell's form and saddle": 1.78}, "structures": {"about": "The cells are the host's r²SCAN ones. The atoms are those within 4.5 Å of the guest, in Å from it, as r²SCAN relaxed them. The saddle needn't lie beside the lowest form.", "space_group": "Ia-3 (206)", "conventional_cell_ang": [[9.835, 0.0, 0.0], [0.0, 9.835, 0.0], [0.0, 0.0, 9.835]], "supercell_ang": [[-9.835, 9.835, 9.835], [9.835, -9.835, 9.835], [9.835, 9.835, -9.835]], "lowest_form": ["Cl 0.00 0.00 0.00", "Sc -0.96 -1.83 -1.18", "Sc -0.83 1.50 1.73", "Sc 1.89 1.47 -0.67", "Sc 1.56 -1.06 1.76", "O -1.76 -0.14 -2.08", "O 1.54 -2.29 0.10", "O 0.56 2.69 0.59", "O 2.87 0.01 0.59", "O 0.60 0.43 2.84", "O -2.17 2.24 0.28", "O 0.64 2.23 -2.12", "O 0.36 -3.12 0.02", "O -2.12 -2.30 0.52", "O -2.06 -0.06 2.45", "O 2.77 0.34 -2.12", "O 0.50 -2.34 -2.57", "Sc -0.77 3.38 -0.93", "O 0.20 -2.32 2.82", "Sc -3.23 1.24 -1.29", "Sc -0.77 1.24 -3.41", "Sc -3.59 -1.18 1.50", "Sc -0.89 -3.68 1.61", "O -2.05 2.61 -2.44", "Sc -0.79 -0.82 3.97", "Sc 2.04 -1.21 -3.43", "O 3.29 2.64 0.15", "O -2.27 -2.85 -2.23", "O -4.30 0.32 0.21", "Sc 4.13 -0.84 -0.96", "Sc 1.76 -3.71 -1.41", "O 0.51 -0.13 -4.35", "O -1.80 2.64 3.01", "O 2.93 -2.23 2.55"], "highest_saddle": ["Cl 0.00 0.00 0.00", "O -0.19 1.48 -1.34", "Sc -1.85 1.34 0.54", "Sc 1.60 -1.70 0.51", "Sc -1.25 -1.46 -1.70", "O -0.14 2.20 1.47", "Sc 1.51 0.73 -2.10", "O -2.70 -0.04 -0.90", "O 0.36 -2.68 -0.92", "O 2.70 -0.49 -0.84", "O -0.02 -2.32 1.76", "O -2.31 -0.38 1.80", "O 2.28 -0.20 1.88", "O -0.04 -0.49 -3.09", "O 2.33 2.21 -0.93", "Sc 1.24 1.40 2.94", "Sc 3.42 1.05 0.50", "O -2.35 -2.76 -0.46", "Sc 1.22 3.48 0.44", "Sc -1.18 -1.36 3.27", "O -2.47 2.77 -0.79", "O 0.34 2.27 -3.06", "Sc -3.65 -1.36 0.50", "Sc -0.82 -3.84 0.49", "O 0.33 -0.10 4.01", "O 2.61 2.54 1.76", "O -2.85 2.34 1.94", "O 2.68 -2.94 1.55", "Sc -1.23 3.54 -2.28", "Sc -3.71 1.46 -1.97", "O 2.64 -0.04 -3.59"]}, "warnings_in_any_run_including_those_set_aside": {"cutoff_below_recommended": "The cutoff of 420 eV is below the recommended 500 eV.", "changed_orbitals": "An atom's p, d or f electrons moved to other orbitals or atoms between two SCF runs.", "neb_end_point": "The first end point is at least 0.155 eV higher than another geometry on the same side of the energy maximum, so the barrier from this end point is underestimated.", "lost_moment": "An atom or the cell lost its initial magnetic moment."}, "run_times": ["a first look at one charge, with several r²SCAN relaxations side by side, in our DFT code (81 atoms): 171 s on 16 vCPUs (AMD EPYC).", "a stretch of the search, which is many r²SCAN relaxations and elastic bands, in our DFT code, 8 runs (81 to 321 atoms): 2,650 to 6,887 s each on 16 vCPUs (AMD EPYC).", "r²SCAN single point, in our DFT code, 2 runs (81 atoms): 12 to 18 s each on 16 vCPUs (AMD EPYC).", "r²SCAN single point, at the higher cutoff and on the finer mesh, in our DFT code, 8 runs (321 atoms): 124 to 188 s each on 16 vCPUs (AMD EPYC).", "relaxations in r²SCAN and then in HSE06, in our DFT code, 3 runs (81 atoms): 83 to 86 s each on 16 vCPUs (AMD EPYC).", "elastic bands in r²SCAN and then in HSE06, with their ends' relaxations, in our DFT code, 5 runs (81 atoms): 262 to 462 s each on 16 vCPUs (AMD EPYC).", "HSE06 single point, in our DFT code (81 atoms): 50 s on 16 vCPUs (AMD EPYC).", "r²SCAN single points that test a closed shell against spin-polarised states, in our DFT code, 2 runs (81 to 321 atoms): 31 to 509 s each on 16 vCPUs (AMD EPYC).", "r²SCAN and HSE06 single points that test a closed shell against spin-polarised states, in our DFT code (81 atoms): 201 s on 16 vCPUs (AMD EPYC)."]}